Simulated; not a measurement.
{"step": "CH2NH* → CH2* + NH*", "face": "Ni(111)", "about": "Part of a network of reactions for the thermal atomic layer deposition of Ni on itself. The slab was cut from the crystal at rev-vdW-DF2's lattice (a = 3.497 Å), and is 6.1 Å thick, with its lowest 50% of atoms held. It's a magnet in rev-vdW-DF2, with up to 0.7 μB on an atom, and the learned potentials that proposed its structures take no spin. In rev-vdW-DF2's tests of this slab with Cl, CO and an adatom, a finer k-mesh than the energies' moved an energy of adsorption by up to 0.01 eV (0.8%), a wider cell (where the site was the same) by 0.007 eV (0.4%), and more held layers by 0.01 eV (0.6%), where the percentages are of those energies' mean size. r²SCAN+rVV10 makes the clean slab a stronger magnet than rev-vdW-DF2 does (0.81 μB an atom against 0.65), and can stand apart on it: counted from CH₄ and H₂, it puts a C atom 0.48 eV higher, against at most 0.13 on the pure metals without spin.", "method": "Plane-wave PAW DFT in our DFT code. rev-vdW-DF2 made the structures and vibrations, from starts that learned potentials proposed, and r²SCAN+rVV10, optB88-vdW and RPBE are single points on those structures. optB88-vdW is close kin to rev-vdW-DF2, so their agreement shows little, and RPBE has no dispersion, so it binds large fragments too weakly. A star marks what is adsorbed. Each fragment is alone in its cell on a clean face, where a film that grows is crowded and rough. Energies are electronic, with no zero-point energy unless they say so. The slab is Ni64, with its lowest 32 atoms held, in a cell of 0.85 nm² by 22.5 Å, with a dipole correction. Its k-mesh is 2×2 shifted for structures and 3×3 shifted for energies, which are extrapolated from a Gaussian smearing of 0.2 eV. Each energy had a search for lower electronic states. rev-vdW-DF2's also tested for a magnet, and the other methods have spin only where it found one. Wavenumbers are with the slab held still, so by the reduced mass the stretch of a bond to one of its atoms is too low, by up to about half where that atom is much the lighter. Reactants and products are each at their lowest found, and apart, from runs that aren't among those timed here. Free molecules and solids were relaxed in rev-vdW-DF2 too, in cells and meshes of their own, and each method has one cutoff for them and the slab. Atoms count as bonded within 1.22 times the sum of their covalent radii plus 0.1 Å, and hollows of different stacking aren't told apart.", "search": "The learned potential PET-MAD began 18 scans and 40 guesses with the bonds half made, and refined the lowest, which it also tried at 24 other places. Another learned potential climbed from 32 copies of the lowest tops. DFT tried 1 of the lowest paths, and a lower one may exist. Moves between sites and conformers are taken to be faster than the step. One calculator jumped between all these structures, which is the likely cause of any warning on its trajectory's energy.", "known_errors": ["Against 15 barriers of small molecules on Ru, Rh, Ir and NiAl, derived from measurements (three are those of functionals that match molecular beams, one of them RPBE), the mean absolute error was 0.41 eV (46% of the mean size) in rev-vdW-DF2, 0.50 (55%) in r²SCAN+rVV10, 0.35 (39%) in optB88-vdW and 0.16 (18%) in RPBE. On average rev-vdW-DF2 put the 7 from the gas 0.56 eV (77%) too low, the 5 splittings on the surface 0.29 eV (31%) too low and the 3 recombinations 0.28 eV (22%) too high. In rev-vdW-DF2, 29 differences between them of over 0.2 eV (0.87 on average) were 58% off, and 86% had the right sign. So rev-vdW-DF2 missed our pass mark (0.2 eV and 25%, with differences under 50% off and 85% right in sign). RPBE met it. Trends between faces are barely tested. No measured case had a halogen, a precursor or a large ligand, or was on Mo or a silicide.", "A random 162 steps were searched again on PET-MAD alone, about three times as hard and from another seed. In rev-vdW-DF2 its top was over 0.1 eV lower (about 14% of a typical barrier) in 24, and that much higher in 11. Only 10 of the lower ones were converged saddles that lead to the products, and those were at most 0.5 eV lower.", "As a test of the program alone, VASP made r²SCAN+rVV10 single points on the same structures for 1099 steps of smaller fragments without spin. Its barriers differed from our DFT code's by a mean 0.004 eV (0.6% of their mean size), and by at most 0.03."], "outcome": "The top is a saddle that was converged on DFT's forces, with a negative curvature along its mode. DFT relaxations from its two sides gave the structures before and after it. Those could stop at 0.05 eV/Å, so either may be a shelf and no true minimum.", "top_above_the_reactants_eV": {"rev-vdW-DF2": 0.79, "r²SCAN+rVV10": 0.83, "optB88-vdW": 0.81, "RPBE": 0.88, "range": "0.09 eV, 11% of their mean size (0.04 eV without RPBE)"}, "top_above_the_free_molecule_eV": {"rev-vdW-DF2": -0.56, "r²SCAN+rVV10": -0.79, "optB88-vdW": -0.43, "RPBE": 0.47, "range": "1.26 eV, 224% of their mean size (0.36 eV without RPBE)", "signs": "differ, but only by RPBE's"}, "reaction_energy_eV": {"rev-vdW-DF2": -0.48, "r²SCAN+rVV10": -0.37, "optB88-vdW": -0.47, "RPBE": -0.4, "range": "0.11 eV, 26% of their mean size (0.11 eV without RPBE)", "signs": "agree"}, "rates": {"about": "By transition-state theory, at kT/h over the highest in free energy of the top and the two sides, with no tunnelling, diffusion or count of equivalent paths. Where two fragments meet, a constant is per site, and is to be multiplied by both coverages. The adsorbate's atoms vibrate harmonically on a rigid slab, with imaginary modes and those under 50 cm⁻¹ raised to that, which understates the entropy of what is loosely bound.", "°C": [200, 300, 400], "forward": {"rev-vdW-DF2_zero_point_change_to_the_top_eV": -0.09, "rev-vdW-DF2_prefactor_over_the_top_at_300_°C_per_s": "7.2e+12", "log10_rate_constant_per_s": {"rev-vdW-DF2": [5.4, 6.8, 7.7], "r²SCAN+rVV10": [5.0, 6.4, 7.5], "optB88-vdW": [5.2, 6.6, 7.6], "RPBE": [4.4, 6.0, 7.0], "range": [1.0, 0.8, 0.7], "range_without_RPBE": [0.4, 0.4, 0.2]}}, "backward": {"rev-vdW-DF2_zero_point_change_to_the_top_eV": 0.01, "rev-vdW-DF2_prefactor_over_the_top_at_300_°C_per_s": "9.1e+12", "log10_rate_constant_per_s": {"rev-vdW-DF2": [-0.7, 1.7, 3.4], "r²SCAN+rVV10": [0.1, 2.3, 3.9], "optB88-vdW": [-0.8, 1.6, 3.3], "RPBE": [-0.9, 1.6, 3.3], "range": [1.0, 0.7, 0.6], "range_without_RPBE": [0.9, 0.7, 0.6]}}, "from_the_gas": {"about": "Of an ideal gas that is trapped at every collision, and then either leaves or takes this step, on 15 sites a nm².", "collisions_per_site_and_s_at_10_Pa": [15000.0, 14000.0, 13000.0], "log10_chance_per_collision": {"rev-vdW-DF2": [0.0, -0.1, -0.3], "r²SCAN+rVV10": [0.0, 0.0, 0.0], "optB88-vdW": [-0.1, -0.5, -1.0], "RPBE": [-9.2, -8.3, -7.7], "range": [9.2, 8.3, 7.7], "range_without_RPBE": [0.1, 0.5, 1.0]}}}, "in_rev-vdW-DF2": {"apart": {"CH2NH*": "C to 2 Ni; H to 1 Ni; N to 2 Ni", "CH2*": "C to 3 Ni; H to 1 Ni", "NH*": "N to 3 Ni"}, "along_the_path": {"before": {"eV_against_the_top_on_the_structures_mesh": -0.78, "parting_C1–N4_Å": 1.39, "bonded": "C to 2 Ni; H to 1 Ni; N to 2 Ni"}, "top": {"eV_against_the_top_on_the_structures_mesh": 0.0, "parting_C1–N4_Å": 1.87, "bonded": "C to 3 Ni; N to 3 Ni"}, "after": {"eV_against_the_top_on_the_structures_mesh": -1.08, "parting_C1–N4_Å": 2.82, "bonded": "C to 3 Ni; H to 1 Ni; N to 3 Ni"}}, "at_the_top": {"bonds_to_the_slab_Å": {"C1–Ni(s)": [1.93, 2.02, 2.24], "N4–Ni(s)": [1.88, 1.88, 2.06]}, "own_bonds_Å": {"C1–H2": 1.1, "C1–H3": 1.13, "C1–N4": 1.87, "N4–H5": 1.03}, "bader_charge_e": -0.73, "bader_charges_e": {"C1": -0.29, "H2": 0.08, "H3": 0.05, "N4": -0.96, "H5": 0.39}, "work_function_eV": {"clean": 5.33, "with_it": 4.6}, "d_band_centre_of_the_bonded_atoms_when_clean_eV": -1.46, "moment_of_the_cell_μB": {"clean": 41.45, "with_it": 40.53}, "largest_move_of_a_slab_atom_Å": 0.11, "wavenumbers_cm-1": "553i 190 275 370 459 511 547 605 771 866 931 1343 2600 2988 3366", "structure_Å": "C1 0.00 0.00 1.46; H2 0.26 0.64 2.32; H3 0.07 -1.07 1.81; N4 -1.86 0.01 1.29; H5 -2.17 0.24 2.24; Ni(s) 1.58 0.80 0.09; Ni(s) 0.40 -1.37 0.02; Ni(s) -0.86 0.92 0.00; Ni(s) -2.14 -1.39 0.07; Ni(s) -3.32 0.81 0.09"}}, "notes": ["No barrier was sought between the gas and its adsorbed state."], "run_times": ["a search for a fragment's poses with the learned potential PET-MAD (69 atoms): 206 s on 16 vCPUs (Intel Xeon).", "a search for a step's saddles with the learned potential PET-MAD (69 atoms): 343 s on 16 vCPUs (AMD EPYC).", "rev-vdW-DF2 search for a saddle and its ends in our DFT code, with the learned potential PET-MAD choosing the steps (69 atoms): 800 s on 16 vCPUs (Intel Xeon).", "rev-vdW-DF2 relaxation of a slab in our DFT code (64 atoms): 78 s on 16 vCPUs (AMD EPYC).", "rev-vdW-DF2 single point on a slab in our DFT code, with a search for lower electronic states, 3 runs (64 to 69 atoms): 145 to 224 s each on 16 vCPUs (AMD EPYC, Intel Xeon).", "r²SCAN+rVV10 single point on a slab in our DFT code, with a search for lower electronic states, 2 runs (64 to 69 atoms): 550 to 895 s each on 16 vCPUs (Intel Xeon).", "optB88-vdW single point on a slab in our DFT code, with a search for lower electronic states, 2 runs (64 to 69 atoms): 158 to 339 s each on 16 vCPUs (AMD EPYC, Intel Xeon).", "RPBE single point on a slab in our DFT code, with a search for lower electronic states, 2 runs (64 to 69 atoms): 179 to 316 s each on 16 vCPUs (AMD EPYC, Intel Xeon).", "searches for saddles and their ends with a learned potential, and not DFT (69 atoms): 11 s on one shared H100.", "rev-vdW-DF2 force constants of an adsorbate by finite differences in our DFT code (69 atoms): 739 s on 16 vCPUs (Intel Xeon)."]}